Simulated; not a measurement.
{"material": "amorphous SiO₂/largely crystalline HfO₂ with an oxide layer of 75% Ge and 25% B", "family": "dipole layers between amorphous silica and largely crystalline hafnia", "design": {"dopant": "Ge", "codopant": "B", "share": 25}, "added_cations_1e14_per_cm2": {"B": 1.81, "Ge": 5.44}, "method": "Learned potentials made this structure. NEP89 quenched the two films, and PET-MAD relaxed them, and then, with every mass set to 25 u, melted the middle of the stack at 5000 K, held it at 3200 K for 4.5 ps, cooled it to 1400 K in 9 ps and then to 100 K, and relaxed it. r²SCAN at 500 eV (PAW, Γ point, dipole correction) then relaxed it for up to 12 steps, towards 0.12 eV/Å. Atoms tagged 0 stayed where the potentials put them, and those tagged 2 moved as one body. The undoped stacks' and crystalline oxides' values were calculated beforehand in the DFT code, with the same PAW files. A threshold shift is the vacuum step of a blank, which is the same stack with a layer of HfO₂, less this stack's.", "check_against_measurements": "This method missed its check: for six elements, differences between mean shifts were 0.32 V off, where 0.25 was allowed and predicting no change gives 0.44. That supports a large change's direction, and not its size. The other quantities are unchecked. No measured shift was compared for B. No measured shift was compared for Ge.", "limits": "There is no silicon channel, gate metal or fixed charge, and the layer was put at the interface by hand. The potentials have no explicit long-range electrostatics. PET-MAD's energies favour large dipoles more than r²SCAN's do, so it probably exaggerates differences between layers. The slab's free faces can set its gap. The melt's height is fixed by an assumed volume for each oxide, which the added thickness mostly repeats.", "note": "This is one small glass. Its step scatters from glass to glass by 0.6 to 1.2 V, depending on the layer, so only the mean of many is a prediction. A state's shares are as the DFT code divides it among the atoms, and another division would give other shares.", "zero_of_the_shifts": "The blank only adds HfO₂ to HfO₂, which should shift nothing, yet its vacuum step lies 0.26 ± 0.05 V from that of the stack with no layer, for an unknown cause. So the zero of these shifts is unsure by about that much, and those from the blank were mostly more negative than the measured ones. This layer's mean shift is negative from the blank and positive from the stack with no layer, so the calculation doesn't show which way it moves a threshold.", "threshold_shift_of_all_cells_V": {"mean": -0.161, "standard_error": 0.087, "cells": 124, "mean_from_the_stack_with_no_layer": 0.099}, "r2SCAN": {"vacuum_step_hafnia_less_silica_eV": -1.633, "slab_gap_eV": 3.8, "highest_filled_state_shares": {"O": 0.94, "Si": 0.0, "Hf": 0.05, "Ge": 0.0, "B": 0.0}, "lowest_empty_state_shares": {"O": 0.41, "Si": 0.0, "Hf": 0.59, "Ge": 0.01, "B": 0.0}, "threshold_shift_V": -0.011, "largest_force_left_eV_per_angstrom": 0.09, "dopants": {"B": {"effective_coordination_number": 2.97, "oxygen_bond_angstrom": 1.38, "share_of_its_oxygens_on_Si": 0.33, "share_of_its_oxygens_on_Hf": 0.33}, "Ge": {"effective_coordination_number": 4.12, "oxygen_bond_angstrom": 1.766, "share_of_its_oxygens_on_Si": 0.36, "share_of_its_oxygens_on_Hf": 0.56}}, "Si_O_Si_bridges": 40, "oxygens_on_one_Si": 16, "O_O_bonds": 0}, "structure_from_the_learned_potentials": {"cell_angstrom": [10.5, 10.5, 29.0], "elements": "O O O O O O Si Si Si O O O Si O Si Si Si Si O O O O O Si O O O Si O O Si O O O Si O O O Si O O Si O O O O O Si Si O Si O O O O O Si O O Si O Si O Si Si Si O O Si O O O O Hf Hf O Hf Hf O O Hf O O O Hf O O O O O O O Hf O Hf O O O O O Hf Hf O O O Hf Hf Hf O Hf O Hf O O O Hf O Hf O O O O O Hf O O O O O Hf O O Hf O Hf O O O Hf O O Hf Hf O O Ge B O O O Ge Ge Ge O Ge O O O O O O O O B O Ge O", "tags": "11001100000011010001100001110101101101101100000100001011100001010101011112222112122221212122212121222122211211112112121221211112221211111111221211111111111111111111111", "positions_angstrom": [[6.978, 3.874, 9.894], [2.727, 1.718, 15.921], [2.245, 6.961, 5.989], [9.739, 0.756, 5.202], [1.33, 1.116, 11.026], [6.011, 10.132, 10.563], [4.377, 3.445, 6.77], [8.325, 4.834, 6.55], [2.793, 5.748, 6.917], [3.972, 4.904, 6.138], [1.731, 2.239, 8.84], [9.006, 8.667, 5.53], [5.787, 8.692, 11.311], [5.222, 9.044, 12.802], [6.05, 4.673, 8.778], [4.22, 1.61, 15.294], [5.438, 9.182, 6.606], [8.047, 7.608, 6.327], [8.058, 1.578, 6.973], [9.532, 2.782, 13.055], [2.447, 3.38, 11.201], [2.16, 9.079, 7.739], [0.265, 2.458, 6.779], [9.608, 6.411, 8.561], [4.755, 3.789, 8.33], [4.89, 3.475, 11.247], [3.45, 5.699, 10.773], [2.264, 10.368, 10.568], [3.973, 8.956, 5.931], [6.564, 5.369, 11.913], [6.451, 1.424, 6.85], [6.966, 2.764, 12.567], [9.086, 2.12, 16.73], [10.213, 9.863, 7.409], [10.105, 4.08, 12.255], [10.498, 3.497, 10.761], [1.187, 9.284, 5.332], [5.667, 6.114, 9.313], [2.702, 9.886, 18.339], [9.506, 5.06, 7.663], [9.136, 6.232, 10.081], [3.607, 4.349, 11.648], [5.422, 9.258, 8.249], [1.712, 4.614, 7.389], [3.032, 2.526, 6.656], [6.487, 8.022, 6.2], [5.645, 2.652, 6.138], [4.167, 6.629, 9.659], [9.346, 2.083, 6.112], [3.34, 6.514, 8.229], [2.411, 8.58, 6.203], [6.914, 4.845, 7.397], [9.087, 5.343, 12.404], [8.411, 7.38, 7.936], [1.089, 9.43, 9.872], [7.791, 0.297, 17.304], [1.326, 2.589, 10.404], [0.404, 7.352, 8.332], [8.251, 6.157, 5.613], [1.647, 2.975, 7.411], [6.047, 0.08, 6.047], [3.897, 9.886, 13.235], [5.942, 1.275, 8.383], [6.436, 3.805, 11.456], [10.173, 9.781, 5.788], [5.187, 0.051, 9.221], [8.738, 3.546, 5.629], [3.596, 0.242, 9.638], [0.667, 8.96, 8.353], [4.228, 0.873, 13.817], [2.855, 9.826, 11.984], [7.685, 1.29, 15.0], [0.531, 0.236, 14.956], [2.02, 4.375, 22.266], [9.017, 4.369, 22.272], [0.268, 0.234, 21.974], [0.273, 6.959, 23.367], [7.32, 7.819, 19.771], [5.586, 9.221, 20.096], [7.271, 5.484, 21.987], [9.057, 4.226, 16.716], [7.271, 0.235, 21.981], [5.522, 5.815, 23.798], [0.252, 2.956, 21.783], [3.769, 1.706, 23.367], [5.736, 6.542, 19.626], [2.018, 0.566, 23.784], [1.863, 9.865, 16.968], [5.517, 3.003, 23.751], [1.997, 9.31, 19.696], [2.028, 8.259, 23.73], [3.787, 8.208, 21.778], [0.264, 1.707, 23.366], [0.616, 6.671, 17.948], [3.778, 6.961, 23.366], [8.156, 7.952, 15.471], [9.024, 8.256, 23.744], [0.945, 4.641, 13.031], [2.024, 5.819, 23.79], [2.012, 3.006, 23.733], [5.523, 9.621, 22.262], [0.201, 7.819, 19.606], [9.02, 0.561, 23.792], [3.773, 0.235, 21.972], [5.528, 8.257, 23.742], [7.363, 2.897, 19.692], [5.602, 10.377, 18.078], [5.523, 4.37, 22.275], [8.449, 6.16, 17.275], [3.79, 2.392, 19.711], [1.881, 4.16, 20.189], [5.332, 4.977, 18.233], [5.515, 0.56, 23.79], [5.855, 1.462, 19.298], [2.006, 6.783, 20.021], [7.267, 1.707, 23.374], [3.685, 3.707, 18.201], [9.019, 9.62, 22.265], [1.985, 1.698, 20.088], [9.026, 5.813, 23.796], [3.777, 2.956, 21.786], [2.701, 4.66, 15.354], [3.775, 5.483, 21.982], [0.837, 1.572, 16.372], [5.18, 0.804, 16.337], [5.52, 3.949, 20.115], [7.976, 4.051, 15.085], [9.011, 3.004, 23.75], [7.265, 2.954, 21.789], [2.021, 9.625, 22.258], [9.022, 6.856, 19.932], [0.27, 5.482, 21.981], [3.923, 7.622, 19.699], [0.283, 0.916, 18.273], [0.252, 2.616, 19.701], [5.786, 6.092, 16.576], [9.896, 8.929, 17.875], [0.291, 3.198, 15.382], [1.952, 5.232, 18.559], [3.985, 8.862, 18.076], [0.267, 8.206, 21.781], [7.276, 6.961, 23.373], [9.932, 7.473, 16.383], [7.277, 8.205, 21.784], [6.792, 8.458, 17.868], [1.651, 9.42, 15.23], [3.704, 4.156, 14.504], [8.847, 1.49, 19.598], [3.71, 4.653, 13.234], [7.219, 7.887, 11.417], [1.046, 4.634, 14.761], [9.228, 0.025, 18.576], [8.03, 2.728, 13.963], [10.353, 5.581, 15.634], [7.971, 6.291, 11.4], [0.421, 3.761, 17.984], [0.808, 7.947, 15.069], [3.192, 9.144, 14.502], [8.93, 9.445, 20.043], [3.673, 6.208, 18.245], [4.579, 3.195, 14.95], [7.193, 3.915, 17.956], [3.646, 0.686, 18.522], [8.143, 1.245, 16.294], [9.059, 3.941, 20.189], [7.097, 7.183, 16.6], [4.547, 7.985, 10.47]]}, "structure_after_r2SCAN": {"cell_angstrom": [10.5, 10.5, 29.0], "elements": "O O O O O O Si Si Si O O O Si O Si Si Si Si O O O O O Si O O O Si O O Si O O O Si O O O Si O O Si O O O O O Si Si O Si O O O O O Si O O Si O Si O Si Si Si O O Si O O O O Hf Hf O Hf Hf O O Hf O O O Hf O O O O O O O Hf O Hf O O O O O Hf Hf O O O Hf Hf Hf O Hf O Hf O O O Hf O Hf O O O O O Hf O O O O O Hf O O Hf O Hf O O O Hf O O Hf Hf O O Ge B O O O Ge Ge Ge O Ge O O O O O O O O B O Ge O", "tags": "11001100000011010001100001110101101101101100000100001011100001010101011112222112122221212122212121222122211211112112121221211112221211111111221211111111111111111111111", "positions_angstrom": [[6.983, 3.87, 9.873], [2.664, 1.599, 15.771], [2.245, 6.961, 5.989], [9.739, 0.756, 5.202], [1.348, 1.128, 11.042], [6.017, 10.138, 10.546], [4.377, 3.445, 6.77], [8.325, 4.834, 6.55], [2.793, 5.748, 6.917], [3.972, 4.904, 6.138], [1.731, 2.239, 8.84], [9.006, 8.667, 5.53], [5.791, 8.692, 11.277], [5.226, 9.037, 12.762], [6.05, 4.673, 8.778], [4.162, 1.56, 15.164], [5.438, 9.182, 6.606], [8.047, 7.608, 6.327], [8.058, 1.578, 6.973], [9.461, 2.685, 12.835], [2.401, 3.413, 11.151], [2.16, 9.079, 7.739], [0.265, 2.458, 6.779], [9.608, 6.411, 8.561], [4.755, 3.789, 8.33], [4.834, 3.494, 11.157], [3.425, 5.738, 10.768], [2.254, 10.378, 10.539], [3.973, 8.956, 5.931], [6.509, 5.342, 11.888], [6.451, 1.424, 6.85], [6.866, 2.671, 12.448], [9.01, 1.968, 16.498], [10.213, 9.863, 7.409], [10.034, 4.026, 12.114], [10.454, 3.481, 10.621], [1.187, 9.284, 5.332], [5.662, 6.107, 9.321], [2.631, 9.705, 18.08], [9.506, 5.06, 7.663], [9.123, 6.24, 10.077], [3.565, 4.365, 11.602], [5.422, 9.258, 8.249], [1.712, 4.614, 7.389], [3.032, 2.526, 6.656], [6.487, 8.022, 6.2], [5.645, 2.652, 6.138], [4.163, 6.638, 9.651], [9.346, 2.083, 6.112], [3.34, 6.514, 8.229], [2.411, 8.58, 6.203], [6.914, 4.845, 7.397], [9.011, 5.266, 12.342], [8.411, 7.38, 7.936], [1.066, 9.459, 9.854], [7.737, 0.114, 17.041], [1.304, 2.581, 10.377], [0.404, 7.352, 8.332], [8.251, 6.157, 5.613], [1.647, 2.975, 7.411], [6.047, 0.08, 6.047], [3.876, 9.846, 13.155], [5.942, 1.275, 8.383], [6.38, 3.786, 11.406], [10.173, 9.781, 5.788], [5.182, 0.054, 9.213], [8.738, 3.546, 5.629], [3.593, 0.257, 9.622], [0.667, 8.96, 8.353], [4.162, 0.859, 13.676], [2.83, 9.76, 11.921], [7.672, 1.102, 14.747], [0.491, 0.108, 14.695], [1.951, 4.167, 21.953], [8.948, 4.161, 21.959], [0.2, 0.026, 21.662], [0.205, 6.751, 23.055], [7.257, 7.596, 19.456], [5.527, 9.015, 19.788], [7.202, 5.276, 21.675], [8.959, 4.075, 16.533], [7.202, 0.027, 21.668], [5.454, 5.607, 23.486], [0.184, 2.748, 21.471], [3.701, 1.498, 23.054], [5.67, 6.34, 19.309], [1.95, 0.358, 23.472], [1.765, 9.695, 16.734], [5.448, 2.795, 23.439], [1.937, 9.112, 19.433], [1.96, 8.051, 23.418], [3.718, 8.0, 21.466], [0.196, 1.499, 23.054], [0.513, 6.473, 17.653], [3.709, 6.753, 23.054], [8.065, 7.753, 15.148], [8.955, 8.048, 23.432], [0.879, 4.592, 12.869], [1.955, 5.611, 23.478], [1.943, 2.797, 23.421], [5.455, 9.412, 21.95], [0.13, 7.617, 19.309], [8.951, 0.353, 23.479], [3.704, 0.027, 21.66], [5.459, 8.049, 23.429], [7.284, 2.701, 19.404], [5.54, 10.192, 17.823], [5.454, 4.162, 21.962], [8.329, 6.036, 17.046], [3.711, 2.214, 19.414], [1.83, 3.961, 19.866], [5.252, 4.783, 17.915], [5.446, 0.352, 23.477], [5.795, 1.262, 19.051], [1.939, 6.579, 19.704], [7.199, 1.499, 23.061], [3.625, 3.511, 17.895], [8.95, 9.412, 21.952], [1.915, 1.501, 19.792], [8.958, 5.605, 23.483], [3.709, 2.748, 21.473], [2.578, 4.588, 15.267], [3.706, 5.275, 21.67], [0.762, 1.439, 16.126], [5.159, 0.742, 16.147], [5.441, 3.758, 19.806], [7.899, 3.89, 14.903], [8.942, 2.796, 23.437], [7.197, 2.746, 21.476], [1.953, 9.417, 21.946], [8.963, 6.661, 19.666], [0.201, 5.273, 21.669], [3.851, 7.418, 19.386], [0.2, 0.73, 18.01], [0.186, 2.418, 19.404], [5.692, 5.906, 16.252], [9.822, 8.752, 17.587], [0.237, 3.036, 15.102], [1.886, 5.043, 18.235], [3.9, 8.674, 17.778], [0.199, 7.998, 21.469], [7.207, 6.753, 23.061], [9.831, 7.321, 16.096], [7.208, 7.997, 21.471], [6.697, 8.277, 17.559], [1.58, 9.276, 14.998], [3.626, 4.117, 14.448], [8.766, 1.295, 19.332], [3.665, 4.637, 13.193], [7.204, 7.862, 11.384], [0.957, 4.52, 14.586], [9.152, -0.162, 18.304], [7.992, 2.579, 13.779], [10.215, 5.427, 15.403], [7.92, 6.256, 11.367], [0.368, 3.553, 17.675], [0.746, 7.801, 14.813], [3.186, 9.07, 14.404], [8.852, 9.245, 19.748], [3.604, 6.023, 17.93], [4.507, 3.164, 14.9], [7.113, 3.738, 17.675], [3.594, 0.484, 18.277], [8.089, 1.074, 16.053], [8.992, 3.751, 19.865], [6.994, 7.01, 16.287], [4.547, 8.002, 10.438]]}, "run_times": ["melt and quench of 2 cells with the learned potential PET-MAD, 64 runs (167 atoms): 2,628 to 5,734 s each on 4 vCPUs (AMD EPYC, Intel Xeon).", "r²SCAN relaxation, 127 runs (167 atoms): 89 to 947 s each on 16 vCPUs (AMD EPYC, Intel Xeon).", "HSE06 single point, 4 runs (167 atoms): 550 to 1,149 s each on 16 vCPUs (AMD EPYC, Intel Xeon)."]}